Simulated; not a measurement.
{"material": "Ru on InP(110)", "family": "semiconductors under one contact", "design": {"semiconductor": "InP", "face": "(110)", "contact": "Ru"}, "name": "Ru on InP(110)", "semiconductor": "InP", "semiconductor_face": "(110)", "contact": "Ru", "contact_structure": "hcp", "contact_space_group": "P6_3/mmc", "spin": "none, so any magnetic order is left out", "terminating_element": null, "segregated_element": null, "method": "Periodic cells of alternating semiconductor and contact, each with two interfaces and its own orientation of the contact, which takes the strain. The learned potential PET-MAD chose each cell's endings and arrangement. Our DFT code then relaxed all but the semiconductor's middle in r²SCAN (PAW, 480 eV). A barrier joins r²SCAN's Fermi level to the bulk's HSE06 band edges through the electrostatic potential in that middle, with spin–orbit coupling in the valence edge. It and the interface energy are means of the cell's two interfaces. The interface energy is against the bulk semiconductor and the strained contact, whose strain energy is the learned potential's, at the chemical potentials given, and against the pure element for any added atoms. A relaxation has settled once its forces are under 0.12 eV/Å and the next step promises under 0.03 eV, or once they are under 0.35 eV/Å and two steps have gained under 0.03 eV.", "check_against_measurements": {"summary": "The calculated electron barriers were compared with 84 published values, for cleanly laid metals and a few silicides on 16 semiconductors, and their difference between two semiconductors under one contact was 0.42 eV off (root mean square), or 0.38 eV without two partly finished cases. Diamond, SiC, GaN and ZnO were then set aside, as their barriers had been 0.6 to 1.2 eV off in separate checks of changing the contact, and on the other eleven it was 0.30 eV off, against 0.58 eV for predicting none, with barriers that were 0.16 eV too low on average, and nearly 0.4 eV on ZnS, ZnTe and CdTe. The difference between two contacts on one III–V crystal was worse than predicting none, and so was that between two nitrides or other such compounds on Si or Ge. On Ge, counting a later comparison, six of the seven contacts that were calculated under 0.35 eV measure 0.49 to 0.60. The ordered alloys, InAs, GaSb, AlSb, AlP, BP, BAs, BeTe, CdSe, the polar faces of CdS, compound contacts on any of these but Si and Ge, hole barriers, interface energies and the effect of changing the face are unchecked.", "properties": {"electron barrier": {"bar": "missed, with an error in a change of 0.42 eV, against a bar of 0.40 and 1.50 for predicting no change, once two partly finished cases are counted", "least_change_taken_as_resolved": "0.45 eV"}}, "failed": {"a barrier's change between two contacts on one III–V crystal": "an error in a change of 0.22 eV, against a bar of 0.40 and 0.17 for predicting no change", "a barrier's change between two nitrides or other such compounds on Si or Ge": "an error in a change of 0.36 eV, against a bar of 0.40 and 0.26 for predicting no change"}}, "notes": ["with one cell, the barrier is that of the arrangement found, and another search could give a different one", "every interface is clean and at 0 K; the search lets the outer 3 to 4 Å of each crystal mix, which for a reactive metal can take up most or all of the contact, as that may be only 11 Å thick", "the search is short and can miss the lowest arrangement, and the barriers have no image lowering or band bending", "the k-mesh is shifted to leave out the zone's centre, so states at a band's very edge aren't sampled; a negative barrier means that the Fermi level lies in the band, and its size is rough", "VASP supplied the band edges' small steps from the k-mesh to the true extrema, and the spin–orbit shift"], "caution": "Some of these results are doubtful; see the notes after them.", "electron_barrier_eV": 0.06, "hole_barrier_eV": 1.28, "hse06_band_gap_eV": 1.34, "interface_energy_J_per_m2": 0.8, "values_are": "means over the cells", "cells_without_a_result": 0, "barrier_standard_error_eV": 0.14, "barrier_standard_error_is": "from the 0.14 eV by which such a contact's cells usually scatter", "chemical_potentials_against_the_elements_eV": {"In": -0.38, "P": -0.38, "Ru": 0.0}, "cells": [{"contact_face": "(0001)", "contact_strains_percent": [2.9, 0.9], "area_angstrom2": 98.6, "formula": "In52P56Ru120", "electron_barrier_eV": 0.06, "hole_barrier_eV": 1.28, "interface_energy_J_per_m2": 0.8, "k_mesh": [4, 2, 1], "largest_force_eV_per_angstrom": 0.066, "relaxation_settled": true, "thickest_mixed_layer_angstrom": 0.0, "contact_atoms": 120, "contact_atoms_over_3.6_angstrom_from_the_semiconductors": 90, "structure_from_the_learned_potential": {"lattice_angstrom": [[-8.349, 0.0, 0.0], [-4.174, -11.807, 0.0], [-0.043, 0.57, 44.324]], "species": ["Ru", "Ru", "Ru", "Ru", "Ru", "Ru", "Ru", "Ru", "Ru", "Ru", "Ru", "Ru", "Ru", "Ru", "Ru", "Ru", "Ru", "Ru", "Ru", "Ru", "Ru", "Ru", "Ru", "Ru", "Ru", "Ru", "Ru", "Ru", "Ru", "Ru", "P", "P", "P", "P", "P", "P", "In", "In", "In", "In", "In", "In", "In", "P", "In", "P", "P", "P", "P", "P", "P", "In", "In", "P", "In", "In", "In", "In", "In", "In", "P", "P", "P", "P", "In", "In", "In", "In", "P", "P", "P", "P", "In", "In", "In", "In", "P", "P", "P", "P", "In", "In", "In", "In", "P", "P", "P", "P", "In", "In", "In", "In", "P", "P", "P", "P", "In", "In", "In", "In", "P", "P", "P", "P", "In", "P", "P", "P", "P", "In", "In", "In", "In", "In", "P", "In", "In", "P", "P", "P", "P", "P", "P", "P", "In", "In", "In", "In", "In", "In", "In", "In", "P", "P", "P", "P", "P", "P", "Ru", "Ru", "Ru", "Ru", "Ru", "Ru", "Ru", "Ru", "Ru", "Ru", "Ru", "Ru", "Ru", "Ru", "Ru", "Ru", "Ru", "Ru", "Ru", "Ru", "Ru", "Ru", "Ru", "Ru", "Ru", "Ru", "Ru", "Ru", "Ru", "Ru", "Ru", "Ru", "Ru", "Ru", "Ru", "Ru", "Ru", "Ru", "Ru", "Ru", "Ru", "Ru", "Ru", "Ru", "Ru", "Ru", "Ru", "Ru", "Ru", "Ru", "Ru", "Ru", "Ru", "Ru", "Ru", "Ru", "Ru", "Ru", "Ru", "Ru", "Ru", "Ru", "Ru", "Ru", "Ru", "Ru", "Ru", "Ru", "Ru", "Ru", "Ru", "Ru", "Ru", "Ru", "Ru", "Ru", "Ru", "Ru", "Ru", "Ru", "Ru", "Ru", "Ru", "Ru", "Ru", "Ru", "Ru", "Ru", "Ru", "Ru"], "cartesian_positions_angstrom": [[-6.238, -1.43, -15.898], [-9.012, -10.876, -15.893], [-11.792, -10.881, -15.872], [-3.437, -1.448, -15.873], [-6.235, -6.15, -15.859], [-10.404, -8.529, -15.855], [-7.64, -3.78, -15.843], [-4.824, -3.787, -15.844], [-9.027, -6.146, -15.815], [-0.647, -1.43, -15.822], [-7.602, -8.535, -15.825], [-3.423, -6.156, -15.802], [-6.231, -10.88, -15.814], [-4.843, -8.529, -15.8], [-2.058, -3.826, -15.781], [-4.806, -0.665, -13.841], [-4.898, -5.372, -13.773], [-2.083, -0.674, -13.781], [-7.558, -5.351, -13.766], [-8.981, -7.759, -13.764], [-6.237, -7.74, -13.745], [-3.424, -3.0, -13.738], [-3.436, -7.766, -13.73], [-10.347, -10.106, -13.737], [-6.215, -3.083, -13.725], [-9.038, -3.023, -13.706], [-7.606, -10.124, -13.705], [-7.593, -0.644, -13.688], [-4.904, -10.06, -13.621], [-2.051, -5.392, -13.564], [-6.091, -1.483, -12.138], [-10.327, -8.532, -12.075], [-11.758, -10.743, -12.02], [-6.34, -9.241, -11.991], [-2.119, -3.732, -11.957], [-6.221, -4.584, -11.933], [-3.887, -6.24, -11.505], [-8.57, -6.219, -11.502], [-0.738, -1.139, -11.504], [-3.591, -0.166, -11.502], [-6.196, -2.986, -9.672], [-6.254, -8.763, -9.454], [-10.426, -8.793, -9.43], [-4.098, -1.473, -9.338], [-2.169, -3.155, -9.332], [-4.156, -7.318, -9.267], [-8.343, -7.298, -9.25], [-8.392, -1.733, -9.197], [-6.254, -10.299, -7.386], [-10.434, -10.342, -7.386], [-6.232, -4.337, -7.384], [-0.012, -0.002, -7.32], [-4.156, 0.009, -7.285], [-2.107, -4.52, -7.228], [-8.28, -5.82, -7.216], [-4.236, -5.863, -7.21], [-6.262, -2.952, -5.218], [-2.087, -2.952, -5.218], [-6.262, -8.855, -5.218], [-10.436, -8.855, -5.218], [-8.349, -7.38, -5.218], [-4.174, -7.38, -5.218], [-4.174, -1.476, -5.218], [-8.349, -1.476, -5.218], [-4.174, 0.0, -3.131], [0.0, 0.0, -3.131], [-4.174, -5.904, -3.131], [-8.349, -5.904, -3.131], [-6.262, -4.428, -3.131], [-2.087, -4.428, -3.131], [-6.262, -10.331, -3.131], [-10.436, -10.331, -3.131], [-6.262, -8.855, -1.044], [-10.436, -8.855, -1.044], [-2.087, -2.952, -1.044], [-6.262, -2.952, -1.044], [-4.174, -1.476, -1.044], [-8.349, -1.476, -1.044], [-4.174, -7.38, -1.044], [-8.349, -7.38, -1.044], [-4.174, -5.904, 1.044], [-8.349, -5.904, 1.044], [0.0, 0.0, 1.044], [-4.174, 0.0, 1.044], [-6.262, -10.331, 1.044], [-10.436, -10.331, 1.044], [-2.087, -4.428, 1.044], [-6.262, -4.428, 1.044], [-2.087, -2.952, 3.131], [-6.262, -2.952, 3.131], [-10.436, -8.855, 3.131], [-6.262, -8.855, 3.131], [-4.174, -7.38, 3.131], [-8.349, -7.38, 3.131], [-8.349, -1.476, 3.131], [-4.174, -1.476, 3.131], [0.0, 0.0, 5.218], [-4.174, 0.0, 5.218], [-8.349, -5.904, 5.218], [-4.174, -5.904, 5.218], [-2.087, -4.428, 5.218], [-6.262, -4.428, 5.218], [-10.436, -10.331, 5.218], [-6.262, -10.331, 5.218], [-6.269, -2.933, 7.282], [-4.171, -7.415, 7.281], [-8.361, -7.415, 7.281], [-8.356, -1.478, 7.295], [-4.179, -1.479, 7.294], [-10.442, -8.884, 7.317], [-2.094, -2.957, 7.328], [-6.268, -8.885, 7.343], [-4.144, -5.865, 9.286], [-8.4, -5.867, 9.286], [-6.272, -4.49, 9.317], [-8.334, -0.019, 9.374], [-4.209, -0.021, 9.374], [-6.272, -10.402, 9.457], [-10.445, -10.324, 9.466], [-2.096, -4.373, 9.482], [-4.245, -7.391, 11.297], [-8.308, -7.392, 11.298], [-4.241, -1.596, 11.364], [-8.305, -1.595, 11.364], [-6.274, -3.129, 11.441], [-10.452, -8.772, 11.521], [-6.278, -8.996, 11.591], [-2.1, -3.035, 11.775], [-4.518, -6.358, 13.55], [-8.032, -6.359, 13.552], [-4.748, -0.563, 13.604], [-7.802, -0.568, 13.607], [-6.279, -3.807, 14.002], [-2.103, -4.757, 14.037], [-4.985, -9.46, 14.055], [-7.568, -9.455, 14.055], [-10.45, -9.367, 14.055], [-2.101, -1.547, 14.164], [-6.274, -5.563, 15.561], [-11.856, -10.342, 15.604], [-9.045, -10.341, 15.604], [-6.277, -10.338, 15.763], [-2.1, -3.203, 15.768], [-4.928, -3.189, 15.788], [-7.625, -3.189, 15.788], [-10.451, -7.886, 15.788], [-4.884, -7.929, 15.8], [-7.669, -7.928, 15.801], [-9.109, -5.572, 15.835], [-3.444, -5.572, 15.836], [-6.277, -0.88, 15.852], [-3.46, -0.903, 15.91], [-0.743, -0.903, 15.915], [-4.905, -4.816, 17.846], [-7.647, -4.815, 17.846], [-10.45, -9.531, 17.847], [-6.277, -2.46, 17.875], [-6.276, -7.161, 17.864], [-4.868, -9.546, 17.884], [-7.684, -9.546, 17.886], [-3.505, -7.175, 17.896], [-9.048, -7.175, 17.896], [-3.485, -2.478, 17.93], [-4.906, -0.054, 17.92], [-7.645, -0.054, 17.919], [-9.067, -2.48, 17.932], [-2.103, -0.071, 17.958], [-2.102, -4.808, 17.958], [-3.51, -5.589, 20.012], [-6.276, -5.59, 19.998], [-4.892, -7.951, 20.007], [-9.041, -5.589, 20.012], [-7.659, -7.951, 20.007], [-6.276, -10.294, 20.014], [-10.45, -7.953, 20.01], [-9.069, -10.292, 20.005], [-3.508, -0.869, 20.024], [-11.832, -10.292, 20.004], [-6.276, -0.869, 20.02], [-4.891, -3.238, 20.018], [-0.694, -0.869, 20.024], [-7.659, -3.239, 20.019], [-2.101, -3.228, 20.044], [-3.493, -7.174, 22.125], [-6.274, -7.171, 22.13], [-4.881, -9.53, 22.131], [-9.054, -7.174, 22.125], [-7.666, -9.531, 22.131], [-2.098, -0.087, 22.125], [-10.449, -9.527, 22.134], [-4.884, -0.083, 22.13], [-3.497, -2.452, 22.139], [-7.664, -0.082, 22.13], [-6.274, -2.453, 22.133], [-4.887, -4.815, 22.134], [-9.05, -2.452, 22.138], [-7.661, -4.815, 22.134], [-2.099, -4.819, 22.135], [-3.49, -5.59, 24.25], [-6.274, -5.587, 24.253], [-4.881, -7.947, 24.249], [-9.057, -5.591, 24.251], [-7.664, -7.946, 24.248], [-6.27, -10.31, 24.243], [-10.448, -7.942, 24.251], [-9.054, -10.307, 24.24], [-3.486, -0.866, 24.244], [-11.844, -10.307, 24.241], [-6.276, -0.867, 24.241], [-4.882, -3.229, 24.251], [-0.708, -0.866, 24.245], [-7.668, -3.227, 24.253], [-2.096, -3.232, 24.246], [-3.495, -7.167, 26.375], [-6.267, -7.175, 26.366], [-4.886, -9.532, 26.369], [-9.049, -7.171, 26.376], [-7.653, -9.534, 26.356], [-2.088, -0.084, 26.358], [-10.452, -9.53, 26.349], [-4.876, -0.092, 26.342], [-3.473, -2.462, 26.357], [-7.673, -0.085, 26.357], [-6.274, -2.454, 26.363], [-4.868, -4.812, 26.369], [-9.071, -2.451, 26.37], [-7.677, -4.809, 26.369], [-2.099, -4.81, 26.372]]}, "structure_relaxed_in_r2scan": {"lattice_angstrom": [[-8.349, 0.0, 0.0], [-4.174, -11.807, 0.0], [-0.051, 0.576, 44.302]], "species": ["Ru", "Ru", "Ru", "Ru", "Ru", "Ru", "Ru", "Ru", "Ru", "Ru", "Ru", "Ru", "Ru", "Ru", "Ru", "Ru", "Ru", "Ru", "Ru", "Ru", "Ru", "Ru", "Ru", "Ru", "Ru", "Ru", "Ru", "Ru", "Ru", "Ru", "P", "P", "P", "P", "P", "P", "In", "In", "In", "In", "In", "In", "In", "P", "In", "P", "P", "P", "P", "P", "P", "In", "In", "P", "In", "In", "In", "In", "In", "In", "P", "P", "P", "P", "In", "In", "In", "In", "P", "P", "P", "P", "In", "In", "In", "In", "P", "P", "P", "P", "In", "In", "In", "In", "P", "P", "P", "P", "In", "In", "In", "In", "P", "P", "P", "P", "In", "In", "In", "In", "P", "P", "P", "P", "In", "P", "P", "P", "P", "In", "In", "In", "In", "In", "P", "In", "In", "P", "P", "P", "P", "P", "P", "P", "In", "In", "In", "In", "In", "In", "In", "In", "P", "P", "P", "P", "P", "P", "Ru", "Ru", "Ru", "Ru", "Ru", "Ru", "Ru", "Ru", "Ru", "Ru", "Ru", "Ru", "Ru", "Ru", "Ru", "Ru", "Ru", "Ru", "Ru", "Ru", "Ru", "Ru", "Ru", "Ru", "Ru", "Ru", "Ru", "Ru", "Ru", "Ru", "Ru", "Ru", "Ru", "Ru", "Ru", "Ru", "Ru", "Ru", "Ru", "Ru", "Ru", "Ru", "Ru", "Ru", "Ru", "Ru", "Ru", "Ru", "Ru", "Ru", "Ru", "Ru", "Ru", "Ru", "Ru", "Ru", "Ru", "Ru", "Ru", "Ru", "Ru", "Ru", "Ru", "Ru", "Ru", "Ru", "Ru", "Ru", "Ru", "Ru", "Ru", "Ru", "Ru", "Ru", "Ru", "Ru", "Ru", "Ru", "Ru", "Ru", "Ru", "Ru", "Ru", "Ru", "Ru", "Ru", "Ru", "Ru", "Ru", "Ru"], "cartesian_positions_angstrom": [[-6.233, -1.424, -15.899], [-9.02, -10.888, -15.885], [-11.8, -10.888, -15.885], [-3.454, -1.455, -15.868], [-6.237, -6.162, -15.865], [-10.413, -8.535, -15.87], [-7.654, -3.782, -15.846], [-4.818, -3.792, -15.852], [-9.028, -6.153, -15.83], [-0.649, -1.438, -15.811], [-7.613, -8.533, -15.83], [-3.431, -6.167, -15.817], [-6.232, -10.89, -15.843], [-4.835, -8.527, -15.804], [-2.061, -3.819, -15.829], [-4.817, -0.657, -13.83], [-4.895, -5.36, -13.794], [-2.093, -0.674, -13.804], [-7.566, -5.35, -13.788], [-9.007, -7.755, -13.784], [-6.251, -7.757, -13.755], [-3.408, -3.022, -13.767], [-3.414, -7.766, -13.743], [-10.365, -10.111, -13.756], [-6.22, -3.078, -13.768], [-9.059, -3.034, -13.723], [-7.609, -10.114, -13.74], [-7.609, -0.65, -13.688], [-4.922, -10.065, -13.662], [-2.061, -5.379, -13.615], [-6.111, -1.505, -12.146], [-10.304, -8.582, -12.081], [-11.795, -10.746, -12.041], [-6.32, -9.264, -12.009], [-2.132, -3.765, -11.948], [-6.228, -4.54, -11.99], [-3.98, -6.356, -11.543], [-8.507, -6.299, -11.536], [-0.752, -1.197, -11.525], [-3.582, -0.163, -11.525], [-6.181, -2.894, -9.696], [-6.238, -8.777, -9.452], [-10.426, -8.802, -9.427], [-4.065, -1.448, -9.334], [-2.176, -3.163, -9.319], [-4.15, -7.317, -9.258], [-8.336, -7.309, -9.259], [-8.411, -1.742, -9.2], [-6.247, -10.298, -7.366], [-10.433, -10.34, -7.367], [-6.234, -4.304, -7.402], [-0.01, -0.006, -7.327], [-4.149, 0.018, -7.277], [-2.109, -4.525, -7.215], [-8.267, -5.813, -7.228], [-4.254, -5.847, -7.208], [-6.262, -2.952, -5.218], [-2.087, -2.952, -5.218], [-6.262, -8.855, -5.218], [-10.436, -8.855, -5.218], [-8.349, -7.38, -5.218], [-4.174, -7.38, -5.218], [-4.174, -1.476, -5.218], [-8.349, -1.476, -5.218], [-4.174, 0.0, -3.131], [0.0, 0.0, -3.131], [-4.174, -5.904, -3.131], [-8.349, -5.904, -3.131], [-6.262, -4.428, -3.131], [-2.087, -4.428, -3.131], [-6.262, -10.331, -3.131], [-10.436, -10.331, -3.131], [-6.262, -8.855, -1.044], [-10.436, -8.855, -1.044], [-2.087, -2.952, -1.044], [-6.262, -2.952, -1.044], [-4.174, -1.476, -1.044], [-8.349, -1.476, -1.044], [-4.174, -7.38, -1.044], [-8.349, -7.38, -1.044], [-4.174, -5.904, 1.044], [-8.349, -5.904, 1.044], [0.0, 0.0, 1.044], [-4.174, 0.0, 1.044], [-6.262, -10.331, 1.044], [-10.436, -10.331, 1.044], [-2.087, -4.428, 1.044], [-6.262, -4.428, 1.044], [-2.087, -2.952, 3.131], [-6.262, -2.952, 3.131], [-10.436, -8.855, 3.131], [-6.262, -8.855, 3.131], [-4.174, -7.38, 3.131], [-8.349, -7.38, 3.131], [-8.349, -1.476, 3.131], [-4.174, -1.476, 3.131], [0.0, 0.0, 5.218], [-4.174, 0.0, 5.218], [-8.349, -5.904, 5.218], [-4.174, -5.904, 5.218], [-2.087, -4.428, 5.218], [-6.262, -4.428, 5.218], [-10.436, -10.331, 5.218], [-6.262, -10.331, 5.218], [-6.265, -2.936, 7.294], [-4.171, -7.41, 7.279], [-8.357, -7.41, 7.279], [-8.354, -1.479, 7.286], [-4.176, -1.479, 7.287], [-10.439, -8.883, 7.328], [-2.09, -2.96, 7.341], [-6.264, -8.882, 7.352], [-4.135, -5.87, 9.302], [-8.398, -5.87, 9.302], [-6.267, -4.497, 9.314], [-8.323, -0.025, 9.375], [-4.209, -0.024, 9.376], [-6.266, -10.409, 9.443], [-10.441, -10.319, 9.47], [-2.092, -4.372, 9.484], [-4.252, -7.388, 11.32], [-8.287, -7.389, 11.321], [-4.229, -1.602, 11.367], [-8.307, -1.603, 11.367], [-6.268, -3.113, 11.426], [-10.445, -8.764, 11.545], [-6.269, -9.019, 11.599], [-2.094, -3.038, 11.794], [-4.517, -6.409, 13.593], [-8.025, -6.416, 13.595], [-4.752, -0.634, 13.63], [-7.786, -0.623, 13.625], [-6.268, -3.825, 14.016], [-2.098, -4.722, 14.078], [-4.976, -9.508, 14.086], [-7.562, -9.511, 14.09], [-10.442, -9.358, 14.092], [-2.092, -1.58, 14.176], [-6.269, -5.551, 15.668], [-11.84, -10.335, 15.638], [-9.045, -10.338, 15.64], [-6.264, -10.331, 15.801], [-2.095, -3.186, 15.794], [-4.931, -3.207, 15.819], [-7.608, -3.205, 15.822], [-10.444, -7.898, 15.826], [-4.88, -7.935, 15.813], [-7.657, -7.936, 15.815], [-9.096, -5.573, 15.838], [-3.442, -5.573, 15.839], [-6.273, -0.862, 15.858], [-3.434, -0.889, 15.925], [-0.75, -0.89, 15.925], [-4.876, -4.796, 17.866], [-7.658, -4.793, 17.865], [-10.438, -9.507, 17.876], [-6.265, -2.437, 17.896], [-6.265, -7.162, 17.886], [-4.859, -9.517, 17.908], [-7.672, -9.522, 17.909], [-3.493, -7.167, 17.904], [-9.043, -7.169, 17.908], [-3.486, -2.461, 17.937], [-4.899, -0.046, 17.922], [-7.636, -0.047, 17.923], [-9.044, -2.462, 17.938], [-2.093, -0.056, 17.964], [-2.093, -4.796, 17.962], [-3.497, -5.587, 19.999], [-6.266, -5.588, 19.972], [-4.88, -7.939, 20.019], [-9.038, -5.583, 19.995], [-7.657, -7.944, 20.018], [-6.265, -10.296, 20.003], [-10.445, -7.943, 20.02], [-9.054, -10.302, 19.995], [-3.502, -0.861, 20.019], [-11.826, -10.299, 19.978], [-6.266, -0.862, 20.005], [-4.886, -3.234, 20.015], [-0.684, -0.862, 20.015], [-7.649, -3.229, 20.013], [-2.093, -3.227, 20.013], [-3.489, -7.154, 22.111], [-6.269, -7.154, 22.114], [-4.872, -9.515, 22.128], [-9.052, -7.156, 22.111], [-7.665, -9.513, 22.122], [-2.096, -0.072, 22.103], [-10.448, -9.511, 22.133], [-4.882, -0.072, 22.116], [-3.493, -2.434, 22.122], [-7.658, -0.068, 22.127], [-6.274, -2.43, 22.135], [-4.882, -4.799, 22.12], [-9.047, -2.433, 22.12], [-7.656, -4.798, 22.118], [-2.098, -4.799, 22.135], [-3.494, -5.587, 24.24], [-6.278, -5.592, 24.234], [-4.892, -7.95, 24.253], [-9.061, -5.591, 24.241], [-7.665, -7.95, 24.247], [-6.275, -10.315, 24.229], [-10.45, -7.952, 24.246], [-9.054, -10.308, 24.236], [-3.491, -0.868, 24.247], [-11.851, -10.306, 24.223], [-6.278, -0.864, 24.235], [-4.886, -3.235, 24.253], [-0.716, -0.871, 24.252], [-7.673, -3.234, 24.256], [-2.099, -3.236, 24.22], [-3.503, -7.149, 26.35], [-6.276, -7.16, 26.371], [-4.894, -9.519, 26.367], [-9.06, -7.16, 26.367], [-7.67, -9.522, 26.367], [-2.096, -0.075, 26.347], [-10.458, -9.522, 26.344], [-4.887, -0.076, 26.334], [-3.486, -2.443, 26.343], [-7.687, -0.076, 26.354], [-6.285, -2.439, 26.359], [-4.876, -4.809, 26.368], [-9.076, -2.436, 26.356], [-7.686, -4.802, 26.369], [-2.112, -4.801, 26.377]]}}], "notes_on_the_results": {"notes": ["in cell 1 the two interfaces together are rich in the semiconductor's anions, as the search could choose among a face's endings and add atoms; a real contact with fewer to draw on could have another barrier", "the chemical potentials given are in the middle of the range that the two crystals allow; the search could add or remove atoms at those, as if from a reservoir, and the interface energy includes what that gained; had the two crystals been their only source, with pure elements left over, the same cells would give about 0.9 J/m², or less if those elements reacted in turn", "at electron barriers under 0.09 eV the Fermi level is inside r²SCAN's own conduction band, whose electrons may hold the barrier up"]}, "run_times": ["structure search with the learned potential PET-MAD, 3 runs (170 to 228 atoms): 874 to 1,190 s each on 16 vCPUs (AMD EPYC).", "r²SCAN relaxation in our DFT code (228 atoms): 259 s on 60 vCPUs (AMD EPYC).", "r²SCAN single point in our DFT code (228 atoms): 614 s on 60 vCPUs (AMD EPYC)."]}